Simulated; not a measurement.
{"formula": "PuI3Br", "space_group": "Imma", "property": "electric field gradients and quadrupole couplings", "method": {"name": "r²SCAN+rVV10", "program": "dft", "known_error": "In our tests on 74 crystals, none a known magnet or with a U, 83 quadrupole couplings lay typically 10% from the measured ones, but small ones can be far off, and in four salts with nearly degenerate d orbitals Fe's Mössbauer splittings were mostly 1.6 to 3 times too large."}, "notes": ["The gradients are for atoms at rest. Vzz is the tensor's principal value of largest size. A coupling is the size of eQVzz/h, for the isotope's tabulated quadrupole moment Q (Stone, IAEA, INDC(NDS)-0833, 2021). A site's number counts its element's sites in the structure's order.", "Spin–orbit coupling is left out, which can move the gradients at and beside Pu and I. In our tests it moved some heavy elements' by next to nothing, and Bi's in Bi₂Se₃ by over half.", "The gradients are those of the magnetic state, whose order, uneven filling of the orbitals or slight distortion can give a site a gradient or an asymmetry that the structure's symmetry forbids. Where it makes a site's atoms differ, the largest is given. An NQR line leaves out the hyperfine field of that order, which would split it.", "The remaining notes are on the crystal's structure and ground state.", "A partly filled 5f shell has several states in r²SCAN, and a calculation can end in one that is up to 0.1 eV per atom above the lowest, with another gap and another ranking of the magnetic orders.", "r²SCAN puts the filled 5f levels of plutonium too high and the empty ones too low, so the real gap may be much wider than r²SCAN's, as it was by 1.5 to 2 eV in our tests of three dioxides.", "r²SCAN+rVV10 can choose the wrong magnetic order, or give one to a crystal that really has none."], "caution": "Some of these results are doubtful; see the notes after them.", "values": {"sites": {"Pu": {"Vzz_1e21_V_per_m2": null}, "I1": {"Vzz_1e21_V_per_m2": -21.2, "asymmetry": 0.0, "isotope": "127I", "quadrupole_coupling_size_MHz": 352, "highest_NQR_line_MHz": 106}, "I2": {"Vzz_1e21_V_per_m2": 17.8, "asymmetry": 0.86, "isotope": "127I", "quadrupole_coupling_size_MHz": 296, "highest_NQR_line_MHz": 80.2}, "Br": {"Vzz_1e21_V_per_m2": -14.3, "asymmetry": 0.17, "Vzz_axis": "along b", "isotope": "79Br", "quadrupole_coupling_size_MHz": 107, "highest_NQR_line_MHz": 53.8}}}, "structure": {"cell": {"a": 8.793, "b": 9.758, "c": 9.775}, "sites": [["Pu", "4c", 0.25, 0.25, 0.25], ["I", "4e", 0, 0.25, 0.0336], ["I", "8g", 0.25, 0.5472, 0.25], ["Br", "4e", 0, 0.25, 0.4358]], "relaxed_in": "r²SCAN+rVV10", "starting_structure": "a calculated one from the Alexandria database"}, "ground_state": {"method": "r²SCAN+rVV10", "program": "dft", "energy_above_hull_meV_per_atom": 87, "magnetic_order": "antiferromagnetic"}, "notes_on_the_results": {"notes": ["In 10²¹ V/m², Vzz comes out as +16.5 (asymmetry 0.34) at Pu. That isn't given as a value, since the f shell may be partly filled, and this calculation can't be relied on for which of its orbitals are filled.", "By Löwdin's projections, Br's p orbital along the axis of Vzz holds 1.81 electrons, and the two across it 1.70 each on average. These counts move charge from anions to cations, so they compare only between sites with like neighbours, and to about 0.03 electron. In our tests an imbalance of under 0.2 electron followed the gradient poorly.", "Where the asymmetry is near 1, Vzz's sign and axis say little.", "The remaining notes are on the crystal's structure and ground state.", "The ground state's moments on plutonium are the spins alone, without the orbital moments that spin–orbit coupling brings. The real moments on plutonium, and their order, may be quite different, or they may vanish.", "The ground state's band edges weren't searched for again with spin–orbit coupling, so its gap with that may be too wide."]}, "run_times": {"this_property": ["r²SCAN+rVV10 single point with electric field gradients (20 atoms, 48 k-points, spin-polarised): 1.9 min on 16 vCPUs (Intel Xeon).", "r²SCAN+rVV10 single point (20 atoms, 48 k-points, spin-polarised): 3.1 min on 16 vCPUs (Intel Xeon).", "Together these used 80 vCPU-minutes."]}}